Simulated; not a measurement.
{"formula": "ZnInGaO4", "space_group": "R3m", "property": "a dopant's or impurity's charge states, levels and formation energy", "of": {"defect": "H on O's site", "site": ["O", "3a", 0, 0, 0.3553]}, "series": ["Guests on O's site in ZnInGaO4 (R3m)", "H on O's site in different crystals"], "results": {"r²SCAN": {"method": {"name": "r²SCAN supercell at one k-point, searched from several starting structures in PBEsol, corrected for its size, and set against HSE06's band edges, with the energies of the states that are stable or nearly so from a larger supercell of 175 atoms", "program": "VASP 6.6.1 for the supercells and the alignment of the band edges, and our DFT code for the host's permittivities, gap in HSE06 and competing phases, with our own scripts for the search, the relaxations and the size correction", "known_error": "As it's run here, 16 levels of single donors were 0.12 eV from measured ones on average, or 39% of their mean depth. It gave no value for 4 more, which may be the harder ones. The tests of the method as it's run here weren't blind: the calculation, and our rules for which values count, were refined after results on those cases had been seen, though nothing was fitted to them. With earlier builds and no larger supercell, a blind test missed our pass mark on 20 donors, whose depths were 0.15 eV from measured ones on average (75% of the mean depth). Formation energies were checked only for 8 interstitial 3d metals in Si, and were 0.43 eV (16%) from measured ones on average, and mostly too low.", "formation_energies": "They are VASP's, all lowered by 0.12 eV, which is our DFT code's difference from it on single points at a charge of +1, each with its own elements. That is because VASP's PAW files here are lighter."}, "values": {"host_band_gap_in_HSE06_eV": 3.03, "stable_charges": [1, 0], "further_charges_may_be_stable": true, "transition_levels": [{"charges": "+1/0", "rests_on": "a hydrogen-like model with r²SCAN's band mass", "above_valence_band_eV": 3.0, "below_conduction_band_eV": 0.03, "kind": "shallow donor"}], "formation_energy_with_fermi_level_at_valence_band_top_eV": {"+1": -1.56, "0": 1.44}, "formation_energy_with_fermi_level_in_mid_gap_eV": -0.05, "growth_for_these_energies": {"favours_the_defect": "most", "chemical_potentials_from_elements_at_0_K_eV": {"H": -0.71, "O": -3.07}, "in_equilibrium_with": ["the phases into which the crystal would decompose, in its place", "H₂ gas at 1000 K and 1 bar", "solid InO from Alexandria", "solid In₂O₃ from the Materials Project"]}}, "bader_charges": {"method": "Bader's partition of r²SCAN's density in our DFT code, on VASP's structures and spins, in units of e. They are usually much smaller than formal charges.", "by_the_cell's_charge": {"+1": {"guest": -0.49, "atom_that_it_replaces": -1.31, "nearest_neighbours": [{"element": "Zn", "count": 3, "mean_charge": 1.26, "in_the_perfect_crystal": 1.32}]}}}, "second_code": {"method": "Our DFT code repeated the stable states in r²SCAN as single points on VASP's structures and spins, with its own PAW files and its own energies of the elements. It then searched each for a lower electronic state, with the spin free and the atoms held. The structures, the band edges, any change in a larger supercell and any hydrogen-like estimate are taken from the first calculation, so those aren't checked.", "formation_energy_from_the_elements_in_mid_gap": {"VASP_eV": 2.43, "dft_eV": 2.31, "difference_as_percent": -4.8}, "search_by_charge": {"+1": "It found no state more than 0.05 eV lower."}}}, "HSE06": {"method": {"name": "HSE06 supercell at one k-point, with the atoms relaxed from where r²SCAN left them after a search in PBEsol, and corrected for its size, with r²SCAN's changes of energy in a larger supercell of 175 atoms", "program": "Our DFT code, after the semilocal runs in VASP 6.6.1, with our own scripts for the search, the relaxations and the size correction", "known_error": "As it's run here, 19 levels of single donors were 0.10 eV from measured ones on average, or 32% of their mean depth. It gave no value for 1 more, which may be the harder ones. The tests of the method as it's run here weren't blind: the calculation, and our rules for which values count, were refined after results on those cases had been seen, though nothing was fitted to them. With an earlier build of VASP, no larger supercell and the atoms held, a blind test missed our pass mark on 20 donors, whose depths were 0.13 eV from measured ones on average (59% of the mean depth)."}, "values": {"host_band_gap_eV": 3.06, "stable_charges": [1, 0], "further_charges_may_be_stable": true, "transition_levels": [{"charges": "+1/0", "rests_on": "a hydrogen-like model with r²SCAN's band mass", "above_valence_band_eV": 3.03, "below_conduction_band_eV": 0.03, "kind": "shallow donor"}]}}, "DD-RSH-CAM": {"method": {"name": "DD-RSH-CAM supercell at one k-point, with the atoms relaxed from where r²SCAN left them after a search in PBEsol, and corrected for its size, with r²SCAN's changes of energy in a larger supercell of 175 atoms", "program": "Our DFT code, after the semilocal runs in VASP 6.6.1, with our own scripts for the search, the relaxations and the size correction", "known_error": "As it's run here, 20 levels of single donors were 0.15 eV from measured ones on average, or 50% of their mean depth, and mostly too deep. The tests of the method as it's run here weren't blind: the calculation, and our rules for which values count, were refined after results on those cases had been seen, though nothing was fitted to them. With an earlier build of VASP, no larger supercell and the atoms held, a blind test missed our pass mark on 17 donors, whose depths were 0.19 eV from measured ones on average (79% of the mean depth)."}, "values": {"host_band_gap_eV": 4.49, "stable_charges": [1, 0], "further_charges_may_be_stable": true, "transition_levels": [{"charges": "+1/0", "rests_on": "a hydrogen-like model with r²SCAN's band mass", "above_valence_band_eV": 4.46, "below_conduction_band_eV": 0.03, "kind": "shallow donor"}]}}}, "agreement": "The functionals r²SCAN, HSE06 and DD-RSH-CAM agree that this defect can turn positive (a donor level), and that it is stable at a charge of +1 and 0. A level counts here however deep it is, and needn't dope the crystal. Further charges may be stable in each. The one level that can be compared is (+1/0): r²SCAN, HSE06 and DD-RSH-CAM make it shallow by the same hydrogen-like model, and differ by under 1% of the gap. These results aren't independent: the hybrids start from r²SCAN's structures and spins, or from each other's, and try no other charge, and r²SCAN takes HSE06's band edges.", "formation_energy_from_the_elements_in_mid_gap": {"about": "The guest comes from its element at 0 K, and any atom that it replaces returns to its own, so no compound limits their chemical potentials. The Fermi level is in the middle of HSE06's gap, and each method has its own lowest charge there. The elements have r²SCAN's structures and magnetic orders in each method, but for weak moments and moves worth under 0.05 eV, and any change that r²SCAN found in a larger supercell is added in each. Unless it's noted otherwise, the r²SCAN and rev-vdW-DF2 values are VASP's, shifted by our DFT code's difference from it on single points in r²SCAN. The HSE06 value comes from the same code and supercells as its levels, with no dispersion forces. The rev-vdW-DF2 value comes from single points in VASP on r²SCAN's structures and spins, at each charge within 0.5 eV of the lowest in r²SCAN. HSE06's and rev-vdW-DF2's formation energies haven't been checked against measurements.", "r²SCAN": {"program": "VASP, shifted towards our DFT code", "charge": 1, "energy_eV": 2.31}, "HSE06": {"program": "our DFT code", "charge": 1, "energy_eV": 2.13, "by_charge_with_fermi_level_at_valence_band_top_eV": {"+1": 0.6}}, "rev-vdW-DF2": {"program": "VASP, shifted towards our DFT code", "charge": 1, "energy_eV": 2.22}, "agreement": {"on_the_sign": "they agree", "spread_eV": 0.18, "spread_as_percent_of_the_mean_size": 8}}, "explaining_quantities": {"about": "These are for the first supercell, and the charges that came out stable, except those whose energy is only an estimate. Each functional relaxes from the last one's structure, and stops once it's predicted to gain under 8 meV more (16 in r²SCAN, after its first step), so distances may be a few hundredths of an Å off its own minimum, or still the last one's. One k-point can split bonds that should be equal, by as much as 6% for a soft centre in a narrow gap, and so a splitting of that size doesn't show a real distortion. A guest's move off its site may be false too. Orbitals are Kohn–Sham ones at the supercell's one k-point, which misses the band edges, and count from that functional's own valence-band top with no correction for the cell's charge, so they aren't transition levels. The nearest atoms needn't all be bonded.", "host_band_edges_on_r²SCAN's_structure_with_the_mean_potentials_aligned": {"r²SCAN": {"valence_band_top_eV": 0.0, "conduction_band_bottom_eV": 1.76}, "HSE06": {"valence_band_top_eV": -0.96, "conduction_band_bottom_eV": 2.07}}, "host_static_permittivity_in_r²SCAN_principal_values": [9.4, 9.4, 13.0], "r²SCAN": {"moments_and_shares": "within VASP's atomic spheres", "nearest_atoms_of_the_replaced_atom_Å": {"Ga": [1.97], "Zn": [1.99, 1.99, 1.99]}, "by_charge": {"+1": {"nearest_atoms_Å": {"Zn": [1.89, 1.89, 1.9], "Ga": [2.67]}, "guest_off_its_site_Å": 0.38, "largest_move_of_a_host_atom_Å": 0.32, "the_cell's_moment_μB": 0, "highest_filled_orbital": {"eV": -0.23, "percent_on_the_guest": 1}, "lowest_empty_orbital": {"eV": 2.73, "percent_on_the_guest": 1}}}}, "HSE06": {"moments_and_shares": "Hirshfeld's and Voronoi's, in our DFT code", "nearest_atoms_of_the_replaced_atom_Å": {"Ga": [1.97], "Zn": [2.0, 2.0, 2.0]}, "by_charge": {"+1": {"nearest_atoms_Å": {"Zn": [1.91, 1.91, 1.92], "Ga": [2.66]}, "guest_off_its_site_Å": 0.37, "largest_move_of_a_host_atom_Å": 0.32, "the_cell's_moment_μB": 0, "highest_filled_orbital": {"eV": -0.15, "percent_on_the_guest": 14}, "lowest_empty_orbital": {"eV": 4.04, "percent_on_the_guest": 2}}}}, "DD-RSH-CAM": {"moments_and_shares": "Hirshfeld's and Voronoi's, in our DFT code", "nearest_atoms_of_the_replaced_atom_Å": {"Ga": [1.96], "Zn": [2.0, 2.0, 2.0]}, "by_charge": {"+1": {"nearest_atoms_Å": {"Zn": [1.96, 1.96, 1.97], "Ga": [2.64]}, "guest_off_its_site_Å": 0.38, "largest_move_of_a_host_atom_Å": 0.3, "the_cell's_moment_μB": 0, "highest_filled_orbital": {"eV": 0.06, "percent_on_the_guest": 26}, "lowest_empty_orbital": {"eV": 5.54, "percent_on_the_guest": 2}}}}}, "structure": {"host": {"relaxed_in": "r²SCAN", "relaxed_by": "our DFT code", "cell": {"a": 3.311, "c": 25.765}, "sites": [["Zn", "3a", 0, 0, 0], ["In", "3a", 0, 0, 0.2157], ["Ga", "3a", 0, 0, 0.4317], ["O", "3a", 0, 0, 0.0977], ["O", "3a", 0, 0, 0.3553], ["O", "3a", 0, 0, 0.5074], ["O", "3a", 0, 0, 0.9235]], "starting_structure": "a calculated one from the Materials Project"}, "defect_in_r²SCAN": {"supercell_vectors_Å": [[-4.966, -8.601, 0.0], [4.966, -8.601, 0.0], [-1.655, -4.779, 8.588]], "the_16_nearest_atoms_from_the_guest_by_charge_Å": {"+1": [["Zn", 1.65, 0.91, -0.15], ["Zn", 0.03, -1.89, -0.15], ["Zn", -1.63, 0.94, -0.2], ["Ga", 0.02, -0.01, 2.67], ["O", -1.54, 0.89, 2.21], ["O", 0.04, -1.89, -2.12], ["O", 1.66, 0.91, -2.12], ["O", 1.58, 0.88, 2.2], ["O", 0.03, -1.81, 2.2], ["O", -1.63, 0.94, -2.17], ["In", 0.02, -0.01, -3.25], ["O", -1.65, 2.83, 0.38], ["O", -3.28, 0.01, 0.38], ["O", 1.67, 2.83, 0.38], ["O", -1.62, -2.86, 0.38], ["O", 3.32, -0.01, 0.39]]}}}, "notes": {"on all the methods": ["Charges from +1 to −1 were calculated, in a supercell of 63 atoms whose images lie 9.9 Å apart. There, at one mean-value k-point, away from Γ, VASP relaxed 36 defect structures with PBEsol, and then, with r²SCAN, the best at each charge that the defect held. A relaxation stops, often at its first step in the second functional, once it is predicted to gain under 4 meV more in the first or 8 meV in the second (16 after its first step), and that gain is counted. One that runs out of steps may have up to 50 meV left. The size correction (after Kumagai and Oba) uses a static permittivity of 9.4 to 13.0 by axis. Of the structures in PBEsol, 4 began from random distortions on the reported site, at a charge of +1. Where PBEsol left other forms near the best there, the lowest few were relaxed in r²SCAN too. That stage found no clearly lower state that is counted. Each of three sites of O had its own search through the charges. The numbers here are for the site O2, on which the defect costs least in r²SCAN, to within 0.05 eV, at a charge of +1. Of the four sites that O has, only three were calculated.", "At a charge of −1 the extra electrons spread widely from each of the search's usual starting structures that settled in PBEsol, whose conduction band lies too low. So four distorted starting structures were relaxed again at a k-point where that band lies 1.12 eV higher. None gave a settled structure with those electrons localised in the gap. A DX centre isn't ruled out.", "The levels on the other sites are only for information, and are from r²SCAN's energies in the first supercell, counted from HSE06's valence-band top. On O4 it costs 0.40 eV more in mid-gap, and has (+1/0) shallow, about 0.029 eV from the conduction-band bottom by a hydrogen-like model. On O1 it costs 0.74 eV more in mid-gap, and has (+1/0) shallow, about 0.029 eV from the conduction-band bottom by a hydrogen-like model.", "Only the nearest neighbours are listed, so longer bonds may be left out.", "An element's sites are numbered in the order in which the structure lists them.", "Every value leaves out spin–orbit coupling, which in r²SCAN narrows the host's gap by 0.02 eV (1%).", "The host was relaxed with its symmetry kept. On a coarser k-mesh that both codes took, VASP's gap with the supercell's PAW files differs from our DFT code's in HSE06 by −0.051 eV (−1.7%), and in DD-RSH-CAM by −0.065 eV (−1.5%). The conduction-band bottom is set by our DFT code's gap, so depths below it from VASP's cells would change by as much against VASP's own.", "DD-RSH-CAM's share of exact exchange comes from the electronic permittivity in r²SCAN, and wasn't made self-consistent. Fitted to the screening in the random-phase approximation on r²SCAN's bands, its inverse range is 1.45 Å⁻¹.", "The search can still miss a lower structure. In 91 settled defects of a random sample, twelve further random starting structures at each charge that they held lowered the least energy at some Fermi level by over 0.1 eV in 11, in r²SCAN's first supercell. The median of those falls was 0.4 eV (17% of the gap), and the largest 1.9 eV. Counting unstable charges too, 27 of 424 states fell by over 0.1 eV. This record's values include no such further random structures.", "To scale any error here, 0.1 eV is 3.3% of this crystal's gap in HSE06. The tests and other runs of ours that the methods' notes cite mostly used earlier builds of the programs."], "on r²SCAN": ["Aligned by the mean electrostatic potential, HSE06's valence-band top lies 0.96 eV below r²SCAN's, and its conduction-band bottom 0.32 eV above r²SCAN's, whose gap is 1.76 eV with the supercell's settings. Unless it is said below, a deep level stays put while those edges move, so its depth changes by that edge's shift.", "With r²SCAN, VASP also relaxed the states that are stable or nearly so in a larger supercell, of 175 atoms whose images lie 12.8 Å apart, and corrected them likewise. That changed their energies by 0.00 eV at +1. The results include those changes, while the structures are the first cell's. Any other charge takes the change of the nearest one that was repeated. Counting from the valence-band top, the first cell alone gave (+1/0) shallow, about 0.029 eV from the conduction-band bottom by a hydrogen-like model.", "The level (+1/0) is shallow: no deeper state of its electron was found by a search that began in PBEsol, and a hydrogen-like model with a calculated band mass of 0.23 free-electron masses binds it by roughly 0.029 eV.", "At a charge of +1, it has 3 Zn at 1.89 Å, where O had 1 Ga at 1.97 Å and 3 Zn at 1.99 Å (of which 1 Ga is now 2.67 Å away), and lies 0.4 Å off the site.", "These energies put the crystal 22 meV per atom above its competing phases of other formulas, which is within the functional's error, so it is taken as level with them, which narrows the chemical potentials' range or fixes them.", "H₂ and O₂ are taken as no richer than at 1000 K and 1 bar, and all else is at 0 K. With the Fermi level less than 1.56 eV above the valence-band top its energy is below zero, so it would form until it had pushed the Fermi level back.", "HSE06 often makes so wide a gap too narrow, by a few tenths of an eV or, in the widest, by over 2 eV, so levels may lie further from one edge or both than is given, and one just inside the true gap may be missed. The edges' error also passes into the formation energies of charged states, and of those with a shallow or localised carrier.", "The chemical potentials rest on energies at 0 K in r²SCAN, by our DFT code, of the elements, the host and any competing phases, each relaxed within its symmetry and searched for lower magnetic states in small cells. Those phases were picked from lists of known and predicted crystals by earlier calculations and learned potentials' estimates, so one may have been missed. Unmeasured cells that seem to be only the host with a little of the guest weren't counted.", "The potentials depend on a compound of which our lists have no measured structure. If it isn't really so stable, the defect would usually cost less."], "on HSE06": ["Our DFT code then relaxed the perfect cell and two of the defect's structures in HSE06, on the same lattice. The perfect cell's atoms moved by up to 0.01 Å, which gained 0.02 eV, and the defect's structures were given the same moves beforehand. The valence-band top and the gap of 3.06 eV are HSE06's by our DFT code for the crystal's own cell, whose atoms were relaxed likewise, but on a k-mesh and with its symmetry kept. That widened the gap by 0.03 eV.", "At each structure's end our DFT code searched for a lower electronic state, with the net spin free. The atoms were held in that search, so it can miss a state that is lower only once they have moved. For the states that count it found none more than 0.03 eV lower.", "With r²SCAN, VASP also relaxed the states that are stable or nearly so in a larger supercell, of 175 atoms whose images lie 12.8 Å apart, and corrected them likewise. That changed their energies by 0.00 eV at +1. HSE06 wasn't run in that cell, and its energies at those charges are given the same changes. Any other charge takes the change of the nearest one that was repeated.", "As the Fermi level rises through the gap, the defect's charge goes from +1 to 0. (+1/0) is shallow: no deeper state of its electron was found, and a hydrogen-like model with a calculated band mass of 0.23 free-electron masses binds it by roughly 0.029 eV. No negative state was found to be stable in the gap.", "Counting from the valence-band top, the study from r²SCAN's energies, in HSE06's gap of 3.03 eV on r²SCAN's structure, has (+1/0) shallow, about 0.029 eV from the conduction-band bottom by a hydrogen-like model.", "At a charge of +1, it has 3 Zn at 1.92 Å, where O had 1 Ga at 1.97 Å and 3 Zn at 2.00 Å (of which 1 Ga is now 2.66 Å away), and lies 0.4 Å off the site.", "In HSE06 some of the charge is in a band at a charge of 0, so that state is left out.", "The defect's own relaxation in HSE06 gained 0.02 eV at +1.", "These further numbers aren't settled. A state at a charge of 0 isn't counted, since some of the charge is in a band. If it is counted, then by HSE06's own states, at +1 and 0, (+1/0) lies 0.67 eV inside the conduction band. The energy of so spread an electron depends on the cell. At its one k-point, the perfect crystal's lowest empty level lies 0.99 eV above the conduction-band bottom, and the electron gains up to 0.18 eV by exchange with itself.", "A shallow level's depth isn't the hybrid's own, since the model takes the mass and permittivity that the study in r²SCAN used. HSE06 often makes so wide a gap too narrow, by a few tenths of an eV or, in the widest, by over 2 eV, so levels may lie further from one edge or both than is given, and one just inside the true gap may be missed."], "on DD-RSH-CAM": ["Our DFT code then relaxed the perfect cell and two of the defect's structures in DD-RSH-CAM, on the same lattice. The perfect cell's atoms moved by up to 0.02 Å, which gained 0.06 eV, and the defect's structures were given the same moves beforehand. The valence-band top and the gap of 4.49 eV are DD-RSH-CAM's by our DFT code for the crystal's own cell, whose atoms were relaxed likewise, but on a k-mesh and with its symmetry kept. That widened the gap by 0.06 eV. DD-RSH-CAM's share of exact exchange falls from 100% at short range to 24% at long range, which is the inverse of the crystal's electronic permittivity, and is half way between at 0.3 Å.", "At each structure's end our DFT code searched for a lower electronic state, with the net spin free. The atoms were held in that search, so it can miss a state that is lower only once they have moved. For the states that count it found none more than 0.03 eV lower.", "With r²SCAN, VASP also relaxed the states that are stable or nearly so in a larger supercell, of 175 atoms whose images lie 12.8 Å apart, and corrected them likewise. That changed their energies by 0.00 eV at +1. DD-RSH-CAM wasn't run in that cell, and its energies at those charges are given the same changes. Any other charge takes the change of the nearest one that was repeated.", "As the Fermi level rises through the gap, the defect's charge goes from +1 to 0. (+1/0) is shallow: no deeper state of its electron was found, and a hydrogen-like model with a calculated band mass of 0.23 free-electron masses binds it by roughly 0.029 eV. No negative state was found to be stable in the gap.", "Counting from the valence-band top, the study from r²SCAN's energies, in HSE06's gap of 3.0 eV, has (+1/0) shallow, about 0.029 eV from the conduction-band bottom by a hydrogen-like model.", "At a charge of +1, it has 3 Zn at 1.96 Å, where O had 1 Ga at 1.96 Å and 3 Zn at 2.00 Å (of which 1 Ga is now 2.64 Å away), and lies 0.4 Å off the site.", "In DD-RSH-CAM some of the charge is in a band at a charge of 0, so that state is left out.", "The defect's own relaxation in DD-RSH-CAM gained 0.06 eV at +1.", "These further numbers aren't settled. A state at a charge of 0 isn't counted, since some of the charge is in a band. If it is counted, then by DD-RSH-CAM's own states, at +1 and 0, (+1/0) lies 0.40 eV inside the conduction band. The energy of so spread an electron depends on the cell. At its one k-point, the perfect crystal's lowest empty level lies 1.03 eV above the conduction-band bottom, and the electron gains up to 0.48 eV by exchange with itself.", "A shallow level's depth isn't the hybrid's own, since the model takes the mass and permittivity that the study in r²SCAN used. In our tests on oxides of Zn, Cd or main-group metals, DD-RSH-CAM's gap was usually wider than the measured one, in nine of them by 0.7 eV on average. So this gap may be too wide, and levels may lie nearer one edge or both than is given."]}, "run_times": ["HSE06 single point, with a search for lower states, in our DFT code (63 atoms): 18 s on one H100.", "HSE06 relaxation, with a search for lower states, in our DFT code (63 atoms): 13 s on one H100.", "HSE06 band edges of the host in our DFT code (7 atoms): 11 s on 16 vCPUs (AMD EPYC).", "HSE06 relaxation of the host's own cell in our DFT code (7 atoms): 36 s on 8 vCPUs (AMD EPYC).", "HSE06 band edges of the host in our DFT code (7 atoms): 19 s on 8 vCPUs (AMD EPYC).", "HSE06 relaxation, with a search for lower states, in our DFT code, 2 runs (63 atoms): 17 to 22 s each on one H200.", "DD-RSH-CAM single point, with a search for lower states, in our DFT code (63 atoms): 24 s on one H100.", "DD-RSH-CAM relaxation, with a search for lower states, in our DFT code, 3 runs (63 atoms): 16 to 25 s each on one H200.", "DD-RSH-CAM band edges of the host in our DFT code (7 atoms): 19 s on 16 vCPUs (AMD EPYC).", "DD-RSH-CAM relaxation of the host's own cell in our DFT code (7 atoms): 60 s on 8 vCPUs (AMD EPYC).", "DD-RSH-CAM band edges of the host in our DFT code (7 atoms): 63 s on 8 vCPUs (Intel Xeon).", "HSE06 single point of a reference in our DFT code, 2 runs (2 atoms): 5 to 10 s each on 8 vCPUs (AMD EPYC).", "r²SCAN single point, with a search for lower states, in our DFT code, 2 runs (63 atoms): 24 to 26 s each on 8 vCPUs (AMD EPYC).", "r²SCAN single point of a reference in our DFT code, 2 runs (2 atoms): 4 to 9 s each on 8 vCPUs (AMD EPYC)."]}